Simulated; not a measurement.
{"formula": "KBiP2S6", "space_group": "P2_1", "property": "Seebeck coefficient against doping and temperature", "of": {"carriers": "holes"}, "method": {"name": "Boltzmann equation at a constant relaxation time, on r²SCAN's bands with spin–orbit coupling", "program": "The DFT code and BoltzTraP2 26.3.1", "known_error": "In our only tests with gaps over 1 eV in r²SCAN, on three oxides and TiCoSb, whose gaps reach 2.2 eV, it fell short of all 14 measured coefficients, typically by a third. Our checks add no k-points between the lines that a note describes, so a value can occasionally be off by several times what they show, above all where many bands cross near an edge, as in a supercell."}, "notes": ["Each mass is that of one parabolic band with as many holes and the same conductivity or Seebeck coefficient.", "The values without an axis are for grains of all orientations side by side. In so low a symmetry the axes are the conductivity's principal ones, which are found anew at each doping and temperature.", "While one sign of carrier conducts, the coefficient depends on how the relaxation time changes with energy, and not on its length. The second set of values has scattering in proportion to the density of states, which in doped crystals missed measurements by more, nearly always falling short, and sometimes had the wrong sign.", "The highest power factor is sought among the dopings of 10¹⁷ to 10²¹ per cm³ that give the coefficient the carriers' own sign, and leave the Fermi level within 0.5 eV of the gap.", "Doping only moves the Fermi level in the static crystal's bands, which is crude at 10²¹ per cm³. Phonon drag and polarons are left out, and whether the crystal can be so doped or so heated isn't calculated.", "The remaining notes are on the crystal's structure and ground state.", "Without spin–orbit coupling, the gap in r²SCAN of a compound of Pb, Bi or Po can be far wider than the real one, as it is in PbTe and Bi₂Te₃.", "With spin–orbit coupling a gap in r²SCAN is usually too narrow, so it needn't be nearer the real one than the gap without."], "structure": {"cell": {"a": 6.689, "b": 7.558, "c": 9.932, "beta": 92.1}, "sites": [["K", "2a", 0.1976, 0, 0.0026], ["Bi", "2a", 0.2929, 0.7396, 0.4847], ["P", "2a", 0.1873, 0.2886, 0.328], ["P", "2a", 0.2982, 0.511, 0.201], ["S", "2a", 0.0738, 0.7029, 0.7523], ["S", "2a", 0.0905, 0.702, 0.2289], ["S", "2a", 0.155, 0.4019, 0.5153], ["S", "2a", 0.3272, 0.4268, 0.0154], ["S", "2a", 0.4071, 0.0998, 0.3288], ["S", "2a", 0.4489, 0.0887, 0.6903]], "relaxed_in": "r²SCAN", "starting_structure": "a measured one from the Crystallography Open Database"}, "values": {"net_doping_per_cm3": [1e+18, 1e+19, 1e+20, 1e+21], "seebeck_coefficient_microvolt_per_K": {"300 K": [591, 394, 207, 73], "600 K": [703, 505, 310, 133], "900 K": [764, 565, 368, 180]}, "seebeck_coefficient_with_scattering_by_density_of_states_microvolt_per_K": {"300 K": [525, 328, 138, -18], "600 K": [627, 429, 232, 49], "900 K": [690, 492, 294, 103]}, "seebeck_coefficient_by_axis_microvolt_per_K": {"best conducting": {"300 K": [573, 376, 186, 42], "600 K": [674, 476, 280, 105], "900 K": [734, 536, 339, 171]}, "second": {"300 K": [606, 409, 221, 77], "600 K": [710, 512, 316, 128], "900 K": [763, 565, 367, 154]}, "third": {"300 K": [632, 435, 252, 122], "600 K": [758, 559, 364, 181], "900 K": [811, 613, 415, 223]}}, "conductivity_over_relaxation_time_1e18_per_ohm_m_s": {"300 K": [0.013, 0.13, 1.2, 7.3], "600 K": [0.007, 0.069, 0.67, 4.8], "900 K": [0.0042, 0.042, 0.41, 3.4]}, "conductivity_over_relaxation_time_by_axis_1e18_per_ohm_m_s": {"best conducting": {"300 K": [0.022, 0.22, 2.0, 8.7], "600 K": [0.0095, 0.094, 0.89, 5.5], "900 K": [0.005, 0.05, 0.48, 3.7]}, "second": {"300 K": [0.013, 0.13, 1.2, 8.4], "600 K": [0.0073, 0.073, 0.71, 5.3], "900 K": [0.0045, 0.045, 0.44, 3.5]}, "third": {"300 K": [0.0052, 0.052, 0.52, 4.9], "600 K": [0.0041, 0.041, 0.4, 3.6], "900 K": [0.0032, 0.031, 0.31, 2.9]}}, "undoped_seebeck_coefficient_microvolt_per_K": {"900 K": -171}, "undoped_seebeck_coefficient_with_scattering_by_density_of_states_microvolt_per_K": {"900 K": -235}, "undoped_seebeck_coefficient_by_axis_microvolt_per_K": {"best conducting": {"900 K": -631}, "second": {"900 K": -123}, "third": {"900 K": 934}}, "undoped_conductivity_over_relaxation_time_1e18_per_ohm_m_s": {"900 K": 6.9e-05}, "undoped_conductivity_over_relaxation_time_by_axis_1e18_per_ohm_m_s": {"best conducting": {"900 K": 9.9e-05}, "second": {"900 K": 7.1e-05}, "third": {"900 K": 3.8e-05}}, "undoped_carriers_of_each_sign_per_cm3": {"900 K": 6900000000000000.0}, "fermi_level_below_the_valence_band_top_eV": {"300 K": [-0.12, -0.06, 0.01, 0.11], "600 K": [-0.31, -0.19, -0.07, 0.07], "900 K": [-0.54, -0.36, -0.18, 0.01]}, "conductivity_mass_in_electron_masses": {"300 K": [2.1, 2.1, 2.3, 3.8], "600 K": [4.0, 4.1, 4.2, 5.9], "900 K": [6.7, 6.7, 6.9, 8.4]}, "seebeck_mass_in_electron_masses": {"300 K": [2.1, 2.1, 2.2, 2.5], "600 K": [2.5, 2.5, 2.6, 2.6], "900 K": [2.7, 2.7, 2.7, 2.7]}, "highest_power_factor_over_relaxation_time_1e10_W_per_m_K2_s": {"300 K": 5.8, "600 K": 9.4, "900 K": 11}, "doping_at_that_power_factor_per_cm3": {"300 K": 2e+20, "600 K": 5e+20, "900 K": 9e+20}, "seebeck_coefficient_at_that_power_factor_microvolt_per_K": {"300 K": 149, "600 K": 182, "900 K": 189}, "gap_of_these_bands_eV": 1.83}, "ground_state": {"method": "r²SCAN", "program": "dft", "energy_above_hull_meV_per_atom": 0, "magnetic_order": "none"}, "notes_on_the_results": {"notes": ["The bands have a gap of 1.83 eV, against a gap of 2.53 eV without spin–orbit coupling.", "Within 0.3 eV of their top, the valence bands have maxima at the zone-boundary point k = (0.5, 0, 0) (one valley), at a point near k = (0.03, 0.4, −0.19) (one valley, in one spin–orbit branch, 0.10 eV lower), at the zone-boundary point k = (0, 0.5, 0) (one valley, shared by 3 bands of one spin, 0.12 eV lower), at the zone-boundary point k = (0.5, 0.5, 0) (one valley, 0.14 eV lower) and further off at other points. Here k is in the reciprocal axes of the conventional cell. Valleys with a barrier of under 15 meV between them count as one. Where the coupling parts the spins, a valley that is named for a point may lie beside it. Where two bands cross, the interpolation can make the crossing look like a valley.", "The sums count the calculated bands' states within 1.2 eV of the band edges, with BoltzTraP2's limit on the Fermi function's argument (fd._FD_XMAX) set to 60. For the second set, our script finds the mean squared velocity at each energy in bins of 0.005 meV, on up to eight randomly shifted k-meshes.", "BoltzTraP2 interpolated the bands from 657 k-points that symmetry leaves distinct, and misses further points near the edges by about 2 meV. The crystal's lattice planes lie up to 9.9 Å apart, so each k-point near a band edge was put on a line of 16 across the zone, at right angles to those planes. As a check, the sums were repeated with lines of half as many, and with a Fourier series that is smoother from one line to the next, each time with other random shifts. That changes the given tables of Seebeck coefficients and conductivities by 2% or less, with a coefficient's size taken as at least 86 μV/K and at most 500.", "The undoped values hang on the gap, and the coefficient above all on the assumption that electrons and holes have the same relaxation time. At 900 K they hold only for a perfect crystal, since a real one's defects can outnumber so few carriers. At 300 and 600 K so few carriers cross the gap that they aren't given."]}, "run_times": {"this_property": ["r²SCAN+SOC single point with band energies, 2 runs (20 atoms, 24 k-points): 47 s (bands at 28 k-points) and 3.9 min (bands at 161 k-points) on 16 vCPUs (AMD EPYC).", "r²SCAN+SOC single point with band energies, 3 runs (20 atoms, 24 k-points): from 3.8 min to 7.4 min (both of those: bands at 171 k-points) on 16 vCPUs (Intel Xeon), summing to 16 min.", "BoltzTraP2, band interpolation and Boltzmann transport, 3 runs (20 atoms, 30 bands): from 13 s (333 irreducible k-points) to 53 s (657 irreducible k-points) on 4 vCPUs (AMD EPYC), summing to 85 s.", "BoltzTraP2, band interpolation and search for valleys (20 atoms, 30 bands, 149 irreducible k-points): 3 s on 4 vCPUs (AMD EPYC).", "Together these used 5.6 vCPU-hours."]}}